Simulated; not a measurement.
{"formula": "VCo2Rh", "space_group": "P4/mmm", "property": "orbital make-up of the electronic states", "method": {"name": "r²SCAN, with Löwdin's projections of the states", "program": "our DFT code", "known_error": "In our tests on 61 crystals, our DFT code and VASP agreed within 0.05 eV on a centre and 1 point on a share nine times in ten, but another choice of orbitals often changes a share by 10 to 60% of itself, and typically moves a centre by 0.1 eV, or by 0.3 for an early metal's d and 0.7 for a metal's p."}, "notes": ["Our DFT code projects the states on free atoms' orbitals, made orthogonal by Löwdin's method, and our own script averages over energy, so counts and shares are approximate.", "A shell's centre is the mean energy of the middle 80% of its filled states, over all its element's atoms, and its marks are the means around their 10% and 90% points. Its count includes its share of the bonds, so a formally empty shell has one too.", "Energies are from the Fermi level, and states are counted down to −12 eV, or −17 for V 3d. A shell may have gaps between its marks, so its centre is a mean and needn't be a level. Weight in a distant band can pull a mark far out, and the centre too.", "Densities of states are of both spins, and are converged to about 5%, except beside narrow peaks and in dips. Those at the Fermi level are averaged over about 0.1 eV, so beside a steep edge they take in its tail.", "The rest of the states lies in shells that aren't named, such as most elements' outer s, or in no orbital, as between the atoms. Most metals' empty p shells aren't projected on, so their neighbours' counts and shares take in part of that weight.", "The remaining notes are on the crystal's structure and ground state.", "r²SCAN puts the magnetic metals Cr, Fe and Co too low in energy beside many of their compounds, so one that has been made can seem unstable, most of all where that element is among its competing phases.", "r²SCAN can give a metal moments that are too large, or that the real one lacks, and can choose the wrong order."], "structure": {"cell": {"a": 3.582, "c": 3.757}, "sites": [["V", "1a", 0, 0, 0], ["Co", "2e", 0, 0.5, 0.5], ["Rh", "1c", 0.5, 0.5, 0]], "relaxed_in": "r²SCAN", "starting_structure": "a calculated one from the Alexandria database"}, "values": {"filled_shells": {"V 3d": {"electrons_per_atom": 3.9, "centre_eV": -2.68, "lower_mark_eV": -5.0, "upper_mark_eV": -0.7}, "Co 3d": {"electrons_per_atom": 7.7, "centre_eV": -2.57, "lower_mark_eV": -4.6, "upper_mark_eV": -0.8}, "Rh 4d": {"electrons_per_atom": 8.3, "centre_eV": -3.42, "lower_mark_eV": -5.3, "upper_mark_eV": -1.1}}, "states_at_the_fermi_level_per_eV_per_atom": 0.58, "mean_states_per_eV_per_atom_in_ranges_from_the_fermi_level": {"−1.5 to 0 eV": 1.11, "−0.3 to 0 eV": 0.66, "0 to 0.3 eV": 0.59, "0 to 1.5 eV": 1.35}, "shares_at_the_fermi_level_percent": {"Co 3d": 65, "V 3d": 16, "Rh 4d": 12, "the rest": 6}, "states_at_the_fermi_level_per_eV_per_atom_of_its_element": {"V 3d": 0.38, "Co 3d": 0.76, "Rh 4d": 0.27}}, "ground_state": {"method": "r²SCAN", "program": "our DFT code", "energy_above_hull_meV_per_atom": 43, "magnetic_order": "ferrimagnetic"}, "notes_on_the_results": {"notes": ["Within 1.5 eV of the Fermi level the density of states, per eV and atom and averaged over about 0.1 eV, is highest (1.96) at +1.05 eV. Within 1.5 eV of the Fermi level it is lowest (0.58) at the Fermi level."]}, "run_times": {"this_property": ["Our DFT code, r²SCAN single point with density of states (4 atoms, 10×10×10 k-mesh, 18×18×18 k-mesh for the density of states, spin-polarised): 62 s on 4 vCPUs (AMD EPYC)."]}}